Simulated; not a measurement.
{"formula": "MnCO3", "space_group": "P2/c", "property": "magnetic ordering temperature, exchange couplings and magnons", "method": {"name": "r²SCAN+U (U = 1.7 eV on Mn) fit to collinear orders' energies, with a classical Monte Carlo", "program": "The DFT code and UppASD 6.0.2", "known_error": "On oxides and fluorides with a U it was mostly too low, and came within a quarter of the measured ordering temperature for 7 of 9 in our first test but only 1 of 11 in a second, where it gave 0.1 to 2 times the measured one, and it was far too high for a ferromagnetic iodide."}, "notes": ["The couplings are from the energies of collinear orders, with the relaxed crystal held. 21 runs were made, in cells of up to 20 atoms. The k-meshes have 40 to 90 points.", "The magnons are from linear spin-wave theory without anisotropy.", "The Curie–Weiss temperature is much rougher than an ordering temperature, and can have the wrong sign where couplings compete.", "A coupling's neighbours are the number of such pairs that an atom of its first site has, on average.", "With the same couplings, quantum spins S would have mean-field and Curie–Weiss temperatures (S + 1)/S times as large as these classical ones.", "With a U the couplings and magnons may still be too strong. Classical spins order too low, which can hide that in the temperature.", "The remaining notes are on the crystal's structure and ground state.", "A real form can lie above another if it is made at high pressure or temperature. DFT can also misrank two forms, as r²SCAN puts rutile above anatase, and hcp Co above bcc.", "In our tests on oxides of divalent Mn or Ni, the gap in r²SCAN with a U was mostly too narrow, by up to 1.8 eV.", "r²SCAN+U can choose the wrong magnetic order, or give one to a crystal that really has none."], "values": {"neel_temperature_K": 26, "mean_field_temperature_K": 34, "curie_weiss_temperature_K": -28, "model_keeps_the_order": true, "magnon_bandwidth_meV": 4.4, "fastest_magnon_speed_km_per_s": 1.8, "slowest_magnon_speed_km_per_s": 0.97, "mean_spins_with_what_they_induce_μB": {"Mn": 5.0}, "chief_couplings": [{"pair": "Mn–Mn", "distance_Å": 3.54, "neighbours": 2, "spins": "parallel", "J_meV": 0.76}, {"pair": "Mn–Mn", "distance_Å": 3.81, "neighbours": 2, "spins": "opposed", "J_meV": -1.79}, {"pair": "Mn–Mn", "distance_Å": 4.29, "neighbours": 2, "spins": "parallel", "J_meV": -0.39}, {"pair": "Mn–Mn", "distance_Å": 4.54, "neighbours": 2, "spins": "opposed", "J_meV": -0.47}, {"pair": "Mn–Mn", "distance_Å": 4.8, "neighbours": 2, "spins": "parallel", "J_meV": -0.03}, {"pair": "Mn–Mn", "distance_Å": 5.14, "neighbours": 2, "spins": "opposed", "J_meV": -0.95}, {"pair": "Mn–Mn", "distance_Å": 6.11, "neighbours": 2, "spins": "parallel", "J_meV": 0.01}, {"pair": "Mn–Mn", "distance_Å": 6.13, "neighbours": 4, "spins": "opposed", "J_meV": -0.17}, {"pair": "Mn–Mn", "distance_Å": 6.24, "neighbours": 2, "spins": "opposed", "J_meV": -0.47}]}, "measured": ["Measured on MnCO3 (R-3c): Curie-Weiss temperature -64.5 K.", "Measured on MnCO3 (R-3c): Curie-Weiss temperature -40 K.", "Measured on MnCO3 (R-3c): Néel temperature 32.4 K (canted, weak ferromagnet).", "Measured on MnCO3 (R-3c): Néel temperature 31.6 K.", "Measured on MnCO3 (rhombohedral, R-3c): Néel temperature 32.5 K (weak ferromagnetism below TN)."], "structure": {"cell": {"a": 3.81, "b": 4.796, "c": 6.105, "beta": 106.09}, "sites": [["Mn", "2e", 0, 0.1864, 0.25], ["C", "2f", 0.5, 0.6858, 0.25], ["O", "2f", 0.5, 0.4174, 0.25], ["O", "4g", 0.2365, 0.1789, 0.6158]], "relaxed_in": "r²SCAN+U (U = 1.7 eV on Mn)", "starting_structure": "a calculated one from the Open Quantum Materials Database"}, "ground_state": {"method": "r²SCAN+U", "program": "dft", "energy_above_hull_meV_per_atom": 35, "magnetic_order": "antiferromagnetic"}, "notes_on_the_results": {"notes": ["They are fitted to E = −Σ J e·e over pairs of unit vectors, so a positive J favours parallel spins. There are 9 couplings, out to 6.2 Å, which take in those of longer bonds. The fit has no separate term for one bond within that reach, at 5.79 Å, so its coupling is either missing or taken in by others. The fit misses the energies by 0.01 meV per spin, where those energies span 8.0 meV per spin.", "All of one atom's couplings add up to: Mn +8.72 meV. In such a sum each counts as positive where it favours this order. In the model, parallel spins lie 8.0 meV per spin above this order, with the structure held.", "In the model this order is stable against every small turn, so no spiral, canting or other order lies lower.", "The remaining notes are on the crystal's structure and ground state.", "The crystal's relaxation began in space group P-1 with 10 atoms in the primitive cell, and ended within 0.03 Å of the higher symmetry of space group P2/c.", "The crystal lies 35 meV per atom above another structure of this formula, a measured one (COD 2101387) in space group R-3c."]}, "run_times": {"this_property": ["r²SCAN+U single point, 19 runs (20 atoms, spin-polarised): from 5 s (48 k-points) to 17 s (40 k-points) on 16 vCPUs, summing to 3.2 min.", "r²SCAN+U single point, 2 runs (10 atoms, 90 k-points, spin-polarised): 12 to 17 s each on 4 vCPUs (Intel Xeon).", "UppASD, classical Heisenberg Monte Carlo temperature scan with the model's ground state and spin waves (4 spins and 40 couplings per cell, supercells of some thousands of spins): 15 s on 16 vCPUs (Intel Xeon).", "Together these used 58 vCPU-minutes."]}}